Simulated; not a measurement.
{"material": "amorphous SiO₂/largely crystalline HfO₂ with an oxide layer of 50% Li and 50% P", "family": "dipole layers between amorphous silica and largely crystalline hafnia", "design": {"dopant": "Li", "codopant": "P", "share": 50}, "added_cations_1e14_per_cm2": {"Li": 3.63, "P": 3.63}, "method": "Learned potentials made this structure. NEP89 quenched the two films, and PET-MAD relaxed them, and then, with every mass set to 25 u, melted the middle of the stack at 5000 K, held it at 3200 K for 4.5 ps, cooled it to 1400 K in 9 ps and then to 100 K, and relaxed it. r²SCAN at 500 eV (PAW, Γ point, dipole correction) then relaxed it for up to 12 steps, towards 0.12 eV/Å. Atoms tagged 0 stayed where the potentials put them, and those tagged 2 moved as one body. The undoped stacks' and crystalline oxides' values were calculated beforehand in the DFT code, with the same PAW files. A threshold shift is the vacuum step of a blank, which is the same stack with a layer of HfO₂, less this stack's. In trials with P alone, no chain of bonds joined the silica to the hafnia in 3 of 16 cells. The shift of such a cell is that of two separate faces with the oxide between them, and not of a bonded gate stack.", "check_against_measurements": "This method missed its check: for six elements, differences between mean shifts were 0.32 V off, where 0.25 was allowed and predicting no change gives 0.44. That supports a large change's direction, and not its size. The other quantities are unchecked. No measured shift was compared for Li. No measured shift was compared for P.", "limits": "There is no silicon channel, gate metal or fixed charge, and the layer was put at the interface by hand. The potentials have no explicit long-range electrostatics. PET-MAD's energies favour large dipoles more than r²SCAN's do, so it probably exaggerates differences between layers. The slab's free faces can set its gap. The melt's height is fixed by an assumed volume for each oxide, which the added thickness mostly repeats.", "note": "This is one small glass. Its step scatters from glass to glass by 0.6 to 1.2 V, depending on the layer, so only the mean of many is a prediction. A state's shares are as the DFT code divides it among the atoms, and another division would give other shares.", "zero_of_the_shifts": "The blank only adds HfO₂ to HfO₂, which should shift nothing, yet its vacuum step lies 0.26 ± 0.05 V from that of the stack with no layer, for an unknown cause. So the zero of these shifts is unsure by about that much, and those from the blank were mostly more negative than the measured ones.", "threshold_shift_of_all_cells_V": {"mean": -0.717, "standard_error": 0.1, "cells": 127, "mean_from_the_stack_with_no_layer": -0.445}, "r2SCAN": {"vacuum_step_hafnia_less_silica_eV": -2.97, "slab_gap_eV": 2.72, "highest_filled_state_shares": {"O": 0.93, "Si": 0.05, "Hf": 0.0, "P": 0.0, "Li": 0.02}, "lowest_empty_state_shares": {"O": 0.39, "Si": 0.0, "Hf": 0.61, "P": 0.0, "Li": 0.0}, "threshold_shift_V": 1.548, "largest_force_left_eV_per_angstrom": 0.074, "dopants": {"Li": {"effective_coordination_number": 2.46, "oxygen_bond_angstrom": 1.913, "share_of_its_oxygens_on_Si": 0.71, "share_of_its_oxygens_on_Hf": 0.29}, "P": {"effective_coordination_number": 3.96, "oxygen_bond_angstrom": 1.534, "share_of_its_oxygens_on_Si": 0.13, "share_of_its_oxygens_on_Hf": 0.8}}, "Si_O_Si_bridges": 44, "oxygens_on_one_Si": 8, "O_O_bonds": 0}, "structure_from_the_learned_potentials": {"cell_angstrom": [10.5, 10.5, 29.0], "elements": "O O Si O O O O O O Si Si O Si Si Si O O O Si O O O Si O O O Si Si O O Si O O O Si O Si O O Si O O O O O Si O Si O Si Si O O Si Si Si O O O O O Si O O O O Si Si O O O O Hf Hf O Hf O O Hf O Hf O O Hf Hf O Hf O Hf O O O O O O Hf O O O O O Hf O Hf O O Hf Hf O O Hf O O O O O O O O O Hf O O O O Hf O O Hf Hf Hf O O Hf O Hf Hf O O O O O Hf O O O O P O Li P O Li O O Li O Li O P O P O O", "tags": "10000100011111010100010000011110100100011101110110011100100100010010101011121212111122212122221111112211112121212221212212112212111122222222112211111111111111111111", "positions_angstrom": [[5.169, 4.16, 10.23], [2.27, 1.735, 8.474], [4.449, 5.534, 6.277], [8.019, 7.15, 5.284], [8.524, 3.012, 6.508], [10.458, 4.823, 10.602], [5.318, 6.712, 5.536], [0.569, 9.319, 8.724], [6.514, 10.289, 7.774], [3.026, 0.828, 9.625], [5.838, 9.072, 14.028], [5.842, 8.815, 9.84], [0.744, 0.909, 11.663], [0.503, 8.279, 12.033], [6.81, 8.898, 8.592], [8.065, 3.476, 13.531], [5.598, 1.404, 5.911], [8.339, 9.037, 9.216], [6.651, 0.181, 6.176], [6.735, 7.722, 7.482], [9.37, 0.597, 7.928], [4.446, 1.798, 15.718], [8.494, 4.187, 7.621], [1.124, 5.967, 8.4], [9.398, 8.479, 6.975], [2.342, 7.92, 7.253], [1.857, 1.486, 6.886], [9.751, 3.385, 10.256], [4.345, 1.595, 10.228], [4.443, 8.235, 14.131], [7.7, 2.474, 12.266], [7.057, 4.287, 8.322], [3.537, 5.99, 13.11], [2.818, 5.676, 6.183], [5.484, 4.293, 8.666], [2.196, 0.665, 10.983], [4.62, 2.615, 6.409], [8.17, 0.663, 5.739], [8.886, 5.684, 7.205], [5.806, 8.22, 11.35], [1.941, 8.149, 12.914], [6.791, 7.066, 11.682], [1.88, 10.378, 6.654], [4.192, 7.98, 11.525], [0.065, 2.039, 10.655], [1.047, 5.902, 10.051], [4.791, 5.529, 7.872], [2.737, 4.851, 12.223], [6.171, 4.101, 15.775], [1.972, 9.331, 7.888], [1.638, 6.504, 6.933], [8.354, 1.061, 12.555], [2.709, 3.044, 19.969], [3.481, 7.619, 12.911], [9.27, 1.555, 6.604], [6.573, 7.714, 5.862], [0.76, 7.366, 10.675], [0.367, 1.914, 6.328], [4.869, 4.063, 5.677], [6.063, 2.457, 12.058], [4.868, 2.918, 8.011], [9.285, 6.987, 6.323], [3.149, 9.836, 8.88], [8.302, 3.279, 10.965], [9.59, 3.572, 8.649], [6.321, 9.27, 5.39], [4.798, 2.862, 11.151], [9.541, 9.507, 8.231], [0.845, 1.432, 13.158], [3.066, 2.214, 6.089], [2.451, 5.365, 10.714], [0.346, 6.641, 5.931], [4.869, 4.008, 19.726], [4.331, 3.956, 16.306], [10.036, 0.504, 20.123], [3.01, 0.702, 22.179], [6.486, 0.012, 19.874], [8.26, 9.794, 21.7], [4.67, 9.744, 19.419], [6.508, 7.389, 23.713], [8.24, 4.086, 19.553], [8.229, 2.995, 17.617], [2.962, 5.718, 19.943], [8.196, 4.051, 15.343], [10.009, 5.95, 22.19], [3.006, 4.575, 23.664], [8.263, 3.285, 23.286], [4.879, 7.812, 18.879], [4.761, 8.536, 23.284], [7.824, 8.027, 18.985], [1.261, 7.066, 21.898], [4.758, 1.82, 21.893], [4.76, 7.068, 21.895], [3.008, 9.826, 23.647], [8.637, 0.438, 17.777], [8.433, 9.888, 19.54], [10.05, 3.344, 19.661], [4.674, 10.365, 17.432], [3.023, 5.838, 16.324], [2.524, 8.67, 18.709], [10.008, 7.388, 23.713], [3.01, 5.949, 22.19], [3.145, 0.313, 20.132], [1.019, 4.642, 19.605], [3.571, 3.421, 12.14], [9.896, 5.903, 20.047], [6.509, 5.952, 22.187], [6.456, 6.649, 18.387], [10.014, 2.135, 23.706], [6.51, 3.019, 19.724], [8.26, 8.539, 23.285], [8.966, 7.658, 16.355], [8.265, 4.544, 21.707], [1.264, 1.819, 21.888], [1.255, 9.791, 21.7], [6.44, 5.552, 20.093], [6.512, 9.831, 23.656], [4.828, 5.222, 18.055], [4.765, 9.792, 21.701], [10.014, 4.578, 23.664], [1.302, 10.096, 19.515], [3.01, 2.132, 23.713], [10.255, 8.812, 18.951], [1.414, 4.681, 13.15], [4.755, 4.542, 21.707], [4.759, 3.285, 23.288], [8.199, 5.524, 18.057], [6.51, 4.578, 23.658], [9.665, 7.036, 18.26], [3.06, 6.764, 18.207], [1.478, 4.959, 15.115], [10.17, 4.507, 15.654], [8.258, 7.068, 21.896], [10.012, 0.7, 22.18], [6.51, 2.138, 23.709], [1.26, 8.535, 23.284], [6.51, 0.703, 22.181], [3.012, 7.386, 23.716], [10.009, 9.829, 23.655], [8.261, 1.819, 21.893], [1.036, 6.258, 18.126], [1.754, 3.702, 17.844], [1.262, 3.284, 23.286], [1.26, 4.54, 21.705], [1.812, 1.23, 18.248], [9.72, 7.826, 12.823], [7.288, 8.416, 14.526], [7.731, 7.294, 15.512], [6.09, 9.469, 12.494], [8.329, 6.654, 12.537], [8.09, 1.611, 16.995], [4.033, 2.702, 18.051], [9.63, 1.402, 13.912], [8.595, 1.796, 15.582], [2.731, 3.501, 15.162], [2.381, 2.311, 13.663], [6.529, 1.338, 16.956], [8.67, 9.71, 12.237], [7.99, 6.039, 14.703], [2.524, 2.544, 18.503], [0.134, 9.859, 11.611], [5.263, 0.692, 16.288], [6.5, 7.129, 16.424], [5.726, 10.29, 15.126]]}, "structure_after_r2SCAN": {"cell_angstrom": [10.5, 10.5, 29.0], "elements": "O O Si O O O O O O Si Si O Si Si Si O O O Si O O O Si O O O Si Si O O Si O O O Si O Si O O Si O O O O O Si O Si O Si Si O O Si Si Si O O O O O Si O O O O Si Si O O O O Hf Hf O Hf O O Hf O Hf O O Hf Hf O Hf O Hf O O O O O O Hf O O O O O Hf O Hf O O Hf Hf O O Hf O O O O O O O O O Hf O O O O Hf O O Hf Hf Hf O O Hf O Hf Hf O O O O O Hf O O O O P O Li P O Li O O Li O Li O P O P O O", "tags": "10000100011111010100010000011110100100011101110110011100100100010010101011121212111122212122221111112211112121212221212212112212111122222222112211111111111111111111", "positions_angstrom": [[5.145, 4.141, 10.232], [2.27, 1.735, 8.474], [4.449, 5.534, 6.277], [8.019, 7.15, 5.284], [8.524, 3.012, 6.508], [10.343, 4.811, 10.612], [5.318, 6.712, 5.536], [0.569, 9.319, 8.724], [6.514, 10.289, 7.774], [2.99, 0.811, 9.623], [5.671, 8.872, 13.899], [5.781, 8.782, 9.788], [0.643, 0.836, 11.595], [0.363, 8.214, 11.941], [6.81, 8.898, 8.592], [8.064, 3.181, 13.441], [5.598, 1.404, 5.911], [8.335, 9.042, 9.234], [6.651, 0.181, 6.176], [6.735, 7.722, 7.482], [9.37, 0.597, 7.928], [4.114, 1.405, 15.47], [8.494, 4.187, 7.621], [1.124, 5.967, 8.4], [9.398, 8.479, 6.975], [2.342, 7.92, 7.253], [1.857, 1.486, 6.886], [9.687, 3.355, 10.242], [4.312, 1.558, 10.213], [4.236, 8.132, 14.026], [7.615, 2.301, 12.118], [7.057, 4.287, 8.322], [3.428, 5.912, 12.993], [2.818, 5.676, 6.183], [5.484, 4.293, 8.666], [2.144, 0.662, 10.984], [4.62, 2.615, 6.409], [8.17, 0.663, 5.739], [8.886, 5.684, 7.205], [5.618, 8.135, 11.254], [1.765, 8.068, 12.862], [6.548, 6.943, 11.616], [1.88, 10.378, 6.654], [3.994, 7.936, 11.408], [0.008, 2.014, 10.627], [0.97, 5.838, 10.017], [4.791, 5.529, 7.872], [2.631, 4.751, 12.164], [5.869, 3.725, 15.58], [1.972, 9.331, 7.888], [1.638, 6.504, 6.933], [8.232, 0.858, 12.298], [2.245, 2.617, 19.715], [3.295, 7.528, 12.793], [9.27, 1.555, 6.604], [6.573, 7.714, 5.862], [0.691, 7.305, 10.616], [0.367, 1.914, 6.328], [4.869, 4.063, 5.677], [5.981, 2.39, 12.038], [4.868, 2.918, 8.011], [9.285, 6.987, 6.323], [3.149, 9.836, 8.88], [8.21, 3.196, 10.881], [9.59, 3.572, 8.649], [6.321, 9.27, 5.39], [4.742, 2.833, 11.116], [9.541, 9.507, 8.231], [0.673, 1.291, 13.119], [3.066, 2.214, 6.089], [2.353, 5.239, 10.652], [0.346, 6.641, 5.931], [4.428, 3.596, 19.493], [4.035, 3.566, 16.081], [9.576, 0.075, 19.9], [2.55, 0.242, 21.954], [6.029, -0.427, 19.671], [7.8, 9.334, 21.475], [4.206, 9.331, 19.186], [6.048, 6.929, 23.488], [7.82, 3.681, 19.337], [7.937, 2.584, 17.483], [2.56, 5.275, 19.74], [7.916, 3.727, 15.237], [9.549, 5.49, 21.965], [2.546, 4.116, 23.438], [7.803, 2.825, 23.061], [4.462, 7.406, 18.662], [4.301, 8.077, 23.059], [7.409, 7.574, 18.797], [0.801, 6.606, 21.672], [4.298, 1.361, 21.668], [4.3, 6.608, 21.67], [2.547, 9.366, 23.422], [8.152, -0.009, 17.556], [7.977, 9.446, 19.312], [9.627, 2.923, 19.495], [4.294, 10.003, 17.222], [2.63, 5.521, 16.152], [2.117, 8.289, 18.51], [9.548, 6.928, 23.488], [2.55, 5.489, 21.965], [2.687, -0.091, 19.912], [0.589, 4.204, 19.38], [3.493, 3.343, 12.108], [9.427, 5.448, 19.832], [6.049, 5.492, 21.962], [6.034, 6.234, 18.142], [9.553, 1.676, 23.481], [6.07, 2.618, 19.504], [7.8, 8.08, 23.06], [8.634, 7.288, 16.193], [7.805, 4.084, 21.482], [0.804, 1.36, 21.663], [0.795, 9.332, 21.474], [5.996, 5.137, 19.869], [6.052, 9.372, 23.431], [4.425, 4.812, 17.822], [4.305, 9.333, 21.476], [9.554, 4.118, 23.439], [0.849, 9.703, 19.265], [2.55, 1.672, 23.488], [9.826, 8.391, 18.75], [1.276, 4.606, 13.06], [4.295, 4.082, 21.482], [4.299, 2.825, 23.063], [7.766, 5.104, 17.813], [6.05, 4.119, 23.433], [9.253, 6.616, 18.054], [2.646, 6.374, 18.023], [1.162, 4.599, 15.013], [9.84, 4.216, 15.605], [7.798, 6.609, 21.67], [9.552, 0.241, 21.955], [6.05, 1.678, 23.484], [0.8, 8.076, 23.059], [6.05, 0.243, 21.956], [2.552, 6.926, 23.491], [9.549, 9.37, 23.43], [7.801, 1.36, 21.668], [0.63, 5.86, 17.978], [1.301, 3.292, 17.596], [0.802, 2.824, 23.061], [0.8, 4.08, 21.48], [1.389, 0.818, 17.982], [9.518, 7.793, 12.65], [7.068, 8.1, 14.349], [7.408, 6.951, 15.322], [5.91, 9.371, 12.404], [8.164, 6.559, 12.326], [7.676, 1.236, 16.829], [3.594, 2.307, 17.806], [9.399, 1.161, 13.764], [8.145, 1.406, 15.412], [2.432, 3.151, 14.981], [2.35, 1.934, 13.518], [6.09, 1.124, 16.912], [8.553, 9.562, 11.901], [7.666, 5.692, 14.531], [2.088, 2.139, 18.239], [0.059, 9.788, 11.477], [4.948, 0.365, 16.141], [6.157, 6.816, 16.216], [5.665, 10.008, 15.09]]}, "run_times": ["melt and quench of 2 cells with the learned potential PET-MAD, 64 runs (164 atoms): 2,331 to 5,961 s each on 4 vCPUs (AMD EPYC, Intel Xeon).", "r²SCAN relaxation, 128 runs (164 atoms): 110 to 1,378 s each on 16 vCPUs (AMD EPYC, Intel Xeon).", "HSE06 single point, 4 runs (164 atoms): 411 to 694 s each on 16 vCPUs (AMD EPYC, Intel Xeon)."]}